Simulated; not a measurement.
{"material": "Ir(111) on Sr-ended SrZrO₃(101) (orthorhombic perovskite structure)", "family": "metal films on oxides and halides", "design": {"metal": "Ir(111)", "substrate": "SrZrO3(101):Sr"}, "interface": "Ir(111) on Sr-ended SrZrO₃(101) (orthorhombic perovskite structure)", "metal_structure": "fcc", "model": "A clean film on a clean face, at 0 K. It is strained to a common cell with at least six of its atoms to a layer, and never to a smaller one or a multiple of that, even where the two lattices match, so it usually meets the face at many different sites. The work of adhesion is the work to part them, or twice the metal's surface energy if that is less. The contact angle follows from it by the Young–Dupré equation.", "method": "r²SCAN+rVV10 with PAW at 450 eV, in the DFT code. The learned potential PET-MAD searched for the face's reconstruction and the film's placing, and DFT relaxed the lowest that it found, with the ceramic's lower half held and the film's outer layers rigid. There is no dipole correction. Each material's crystal and surface energy, and an insulator's band edges, were calculated once beforehand, and aren't among this design's timed runs.", "check_against_measurements": {"summary": "The work of adhesion was compared with published wetting, mostly read at second hand (Harding 1970, Ogino 1973, Li 1992, Gladkikh 2015, and others). Nearly all is of liquid drops, whose works were divided by 0.78, the median ratio of the liquids' measured tensions to the calculated surface energies. On 46 pairs, changes were 0.73 J/m² off, against 0.84 for predicting none, but changes of substrate alone were no better than predicting none, and Fe, Co and Ni on silica came out about 1 J/m² too low. So the least change is supported only for a change of metal. A single contact angle, fitted to all pairs, does better, at 0.60. Pairs that reacted in the laboratory were left out, though some are allowed here, such as Ti on MgO. The angle was not scored, and the height and the barrier are unchecked. Three pairs that were found later, on Y₂O₃ and BaTiO₃, were missed by 0.4 to 0.6 J/m², and leave those figures nearly as they are. Only 16 of the listed crystals were compared, so the rest are unchecked, as are films of Sb, Bi and compounds.", "properties": {"work of adhesion": {"bar": "missed, with an error in a change of 0.73 J/m² where at most 0.45 was allowed, and 73% of signs right where 80% were needed", "least_change_taken_as_resolved": "0.8 J/m²"}}, "failed": {"a work of adhesion's change between two substrates": "an error in a change of 0.68 J/m², against a bar of 0.45 and 0.60 for predicting no change"}}, "warnings": ["This face's ending names its highest atoms, or an ionic crystal's highest cation, which needn't make up its whole outer plane."], "work_of_adhesion_J_per_m2": 1.04, "work_to_part_J_per_m2": 1.04, "work_to_part_before_sides_relax_J_per_m2": 1.49, "work_to_part_by_PET_MAD_J_per_m2": 0.83, "given_back_as_sides_relax_J_per_m2": {"film": 0.28, "ceramic": 0.17}, "contact_angle_degrees": 130, "metal_surface_energy_J_per_m2": 2.91, "ceramic_surface_energy_mean_of_both_faces_J_per_m2": 1.44, "first_layer_above_highest_ceramic_atom_angstrom": 2.4, "first_layer_to_nearest_ceramic_atom": {"Ir–Sr": {"least_angstrom": 2.86, "mean_angstrom": 3.21, "film_atoms": 21, "film_atoms_near_the_least": 10, "near_means_within_angstrom": 0.35}, "Ir–O": {"least_angstrom": 2.12, "mean_angstrom": 2.97, "film_atoms": 21, "film_atoms_near_the_least": 7, "near_means_within_angstrom": 0.35}, "Ir–Zr": {"least_angstrom": 4.18, "mean_angstrom": 4.76, "film_atoms": 21, "film_atoms_near_the_least": 7, "near_means_within_angstrom": 0.35}}, "in_the_top_angstrom_of_a_cell_of_the_bare_face": "4 O and 4 Sr", "area_angstrom2": 134.3, "film_principal_strains": [0.0449, -0.0385], "angle_as_laid_between_film_shortest_in_plane_bond_and_face_shortest_repeat_degrees": 0.0, "k_mesh": [3, 2, 1], "electron_barrier_with_HSE06_edges_eV": 2.32, "ceramic_HSE06_gap_on_its_mesh_eV": 5.34, "barrier_range_over_the_middle_atoms_eV": 0.85, "barrier_definition": "The bulk's HSE06 conduction edge, lined up on the electrostatic potential at the slab's middle atoms, less the slab's r²SCAN+rVV10 Fermi level. The range is the span of those atoms' line-ups. That span is between single sites of a thin, relaxed slab, and isn't the mean's error. In 173 test designs the innermost atoms alone moved the mean by at most about 0.25 eV.", "bulk_HSE06_and_r2SCAN_edges_seconds_on_16_CPUs": 61, "crystals": ["SrZrO₃ is indexed in Pnma, with a = 5.824 Å, b = 8.187 Å, c = 5.776 Å, as DFT relaxed it. It started from the Crystallography Open Database's entry 1528398, which PET-MAD relaxed first."], "structure_relaxed_by_PET_MAD": {"cell_angstrom": [[0.0, -8.187, 0.0], [16.406, 0.0, 0.0], [0.0, 0.0, 26.974]], "elements": ["Sr", "Sr", "Sr", "Sr", "O", "O", "O", "O", "O", "O", "O", "O", "Sr", "Sr", "Sr", "Sr", "O", "O", "O", "O", "O", "O", "O", "O", "Zr", "Zr", "Zr", "Zr", "Zr", "Zr", "Zr", "Zr", "O", "O", "O", "O", "O", "O", "O", "O", "Sr", "Sr", "Sr", "Sr", "O", "O", "O", "O", "O", "O", "O", "O", "Sr", "Sr", "Sr", "Sr", "O", "O", "O", "O", "O", "O", "O", "O", "Zr", "Zr", "Zr", "Zr", "Zr", "Zr", "Zr", "Zr", "O", "O", "O", "O", "O", "O", "O", "O", "Ir", "Ir", "Ir", "Ir", "Ir", "Ir", "Ir", "Ir", "Ir", "Ir", "Ir", "Ir", "Ir", "Ir", "Ir", "Ir", "Ir", "Ir", "Ir", "Ir", "Ir", "Ir", "Ir", "Ir", "Ir", "Ir", "Ir", "Ir", "Ir", "Ir", "Ir", "Ir", "Ir", "Ir", "Ir", "Ir", "Ir", "Ir", "Ir", "Ir", "Ir", "Ir", "Ir", "Ir", "Ir", "Ir", "Ir", "Ir", "Ir", "Ir", "Ir", "Ir", "Ir", "Ir", "Ir", "Ir", "Ir", "Ir", "Ir", "Ir", "Ir", "Ir", "Ir", "Ir", "Ir", "Ir", "Ir", "Ir", "Ir", "Ir", "Ir", "Ir", "Ir", "Ir", "Ir", "Ir", "Ir", "Ir", "Ir", "Ir", "Ir", "Ir", "Ir", "Ir"], "positions_angstrom": [[14.378, -6.245, 11.996], [6.249, -6.162, 11.98], [10.032, -6.108, 12.006], [1.922, -6.232, 12.01], [12.205, -4.005, 12.192], [4.48, -3.732, 12.165], [12.644, -0.294, 11.954], [4.393, -0.372, 11.984], [16.3, -4.341, 12.187], [8.016, -4.459, 11.969], [16.192, -7.863, 11.957], [7.989, -7.868, 11.969], [10.471, -1.906, 11.913], [2.329, -1.964, 11.892], [14.527, -1.882, 11.903], [6.385, -1.955, 11.919], [8.508, -2.044, 10.374], [0.299, -2.043, 10.394], [10.299, -4.505, 10.143], [2.118, -4.401, 10.325], [10.323, -7.849, 10.253], [2.115, -7.868, 10.222], [12.766, -6.134, 10.133], [4.482, -6.121, 10.212], [8.268, 0.007, 10.003], [0.068, -0.002, 10.003], [8.258, -4.078, 10.023], [0.074, -4.056, 10.06], [12.367, -8.198, 10.006], [4.192, -8.213, 10.025], [12.308, -4.104, 10.043], [4.176, -4.067, 10.019], [11.954, -2.083, 9.778], [3.738, -2.071, 9.724], [14.407, -3.753, 9.92], [6.186, -3.772, 9.719], [14.429, -0.316, 9.667], [6.213, -0.314, 9.681], [16.235, -6.094, 9.668], [8.003, -6.142, 9.591], [10.238, -6.141, 8.07], [2.035, -6.141, 8.07], [14.284, -6.141, 8.014], [6.082, -6.141, 8.014], [8.586, -3.769, 7.916], [0.383, -3.769, 7.916], [8.586, -0.325, 7.916], [0.383, -0.325, 7.916], [12.092, -4.418, 7.914], [3.889, -4.418, 7.914], [12.092, -7.863, 7.914], [3.889, -7.863, 7.914], [14.596, -2.047, 7.815], [6.393, -2.047, 7.815], [10.456, -2.051, 7.576], [2.253, -2.051, 7.576], [12.546, -2.051, 6.148], [4.343, -2.051, 6.148], [14.458, -4.208, 6.286], [6.255, -4.208, 6.286], [14.457, -8.082, 6.282], [6.254, -8.082, 6.282], [8.42, -6.143, 6.198], [0.217, -6.143, 6.198], [12.399, -8.124, 5.964], [4.196, -8.124, 5.964], [8.329, -0.016, 5.985], [0.126, -0.016, 5.985], [8.323, -4.082, 5.985], [0.12, -4.082, 5.985], [12.395, -4.167, 5.963], [4.192, -4.167, 5.963], [16.303, -2.052, 5.69], [8.1, -2.052, 5.69], [10.363, -3.95, 5.731], [2.16, -3.95, 5.731], [10.367, -0.163, 5.724], [2.164, -0.163, 5.724], [12.426, -6.146, 5.5], [4.224, -6.146, 5.5], [9.417, -14.108, 14.972], [9.525, -8.629, 14.918], [11.843, -7.022, 14.906], [9.582, -11.426, 14.893], [11.921, -9.748, 14.895], [14.2, -8.247, 14.951], [16.484, -6.756, 14.905], [12.053, -12.302, 14.2], [14.314, -10.96, 14.92], [16.583, -9.493, 14.883], [18.88, -7.873, 14.941], [21.128, -6.354, 14.89], [14.124, -13.704, 14.954], [16.381, -12.383, 14.193], [18.997, -10.552, 14.942], [21.249, -9.079, 14.833], [7.163, -7.464, 14.918], [18.773, -13.29, 14.91], [20.979, -12.026, 14.174], [7.313, -10.119, 14.95], [7.083, -12.812, 14.871], [7.919, -14.259, 17.11], [7.963, -8.788, 17.135], [10.305, -7.226, 17.1], [7.935, -11.54, 17.104], [10.299, -9.987, 17.073], [12.643, -8.421, 17.115], [14.979, -6.856, 17.12], [10.304, -12.696, 17.099], [12.599, -11.222, 17.018], [14.986, -9.593, 17.103], [17.332, -8.037, 17.101], [19.658, -6.457, 17.114], [12.616, -13.881, 17.104], [14.997, -12.304, 17.106], [17.309, -10.787, 17.07], [19.682, -9.195, 17.114], [22.021, -7.624, 17.073], [17.296, -13.483, 17.073], [19.676, -11.923, 17.096], [22.005, -10.355, 17.044], [22.005, -13.052, 17.035], [6.383, -6.243, 19.261], [6.383, -8.972, 19.261], [8.727, -7.413, 19.261], [6.383, -11.702, 19.261], [8.727, -10.142, 19.261], [11.071, -8.582, 19.261], [13.414, -7.023, 19.261], [8.727, -12.871, 19.261], [11.071, -11.312, 19.261], [13.414, -9.752, 19.261], [15.758, -8.193, 19.261], [18.102, -6.633, 19.261], [11.071, -14.041, 19.261], [13.414, -12.481, 19.261], [15.758, -10.922, 19.261], [18.102, -9.362, 19.261], [20.445, -7.803, 19.261], [15.758, -13.651, 19.261], [18.102, -12.091, 19.261], [20.445, -10.532, 19.261], [20.445, -13.261, 19.261], [9.508, -14.171, 21.474], [9.508, -8.712, 21.474], [11.852, -7.153, 21.474], [9.508, -11.442, 21.474], [11.852, -9.882, 21.474], [14.196, -8.323, 21.474], [16.539, -6.763, 21.474], [11.852, -12.611, 21.474], [14.196, -11.052, 21.474], [16.539, -9.492, 21.474], [18.883, -7.933, 21.474], [21.226, -6.373, 21.474], [14.196, -13.781, 21.474], [16.539, -12.221, 21.474], [18.883, -10.662, 21.474], [21.226, -9.102, 21.474], [7.165, -7.543, 21.474], [18.883, -13.391, 21.474], [21.226, -11.832, 21.474], [7.165, -10.272, 21.474], [7.165, -13.001, 21.474]]}, "structure_relaxed_by_DFT": {"cell_angstrom": [[0.0, -8.187, 0.0], [16.406, 0.0, 0.0], [0.0, 0.0, 26.974]], "elements": ["Sr", "Sr", "Sr", "Sr", "O", "O", "O", "O", "O", "O", "O", "O", "Sr", "Sr", "Sr", "Sr", "O", "O", "O", "O", "O", "O", "O", "O", "Zr", "Zr", "Zr", "Zr", "Zr", "Zr", "Zr", "Zr", "O", "O", "O", "O", "O", "O", "O", "O", "Sr", "Sr", "Sr", "Sr", "O", "O", "O", "O", "O", "O", "O", "O", "Sr", "Sr", "Sr", "Sr", "O", "O", "O", "O", "O", "O", "O", "O", "Zr", "Zr", "Zr", "Zr", "Zr", "Zr", "Zr", "Zr", "O", "O", "O", "O", "O", "O", "O", "O", "Ir", "Ir", "Ir", "Ir", "Ir", "Ir", "Ir", "Ir", "Ir", "Ir", "Ir", "Ir", "Ir", "Ir", "Ir", "Ir", "Ir", "Ir", "Ir", "Ir", "Ir", "Ir", "Ir", "Ir", "Ir", "Ir", "Ir", "Ir", "Ir", "Ir", "Ir", "Ir", "Ir", "Ir", "Ir", "Ir", "Ir", "Ir", "Ir", "Ir", "Ir", "Ir", "Ir", "Ir", "Ir", "Ir", "Ir", "Ir", "Ir", "Ir", "Ir", "Ir", "Ir", "Ir", "Ir", "Ir", "Ir", "Ir", "Ir", "Ir", "Ir", "Ir", "Ir", "Ir", "Ir", "Ir", "Ir", "Ir", "Ir", "Ir", "Ir", "Ir", "Ir", "Ir", "Ir", "Ir", "Ir", "Ir", "Ir", "Ir", "Ir", "Ir", "Ir", "Ir"], "positions_angstrom": [[14.47, -6.06, 11.752], [6.173, -6.134, 11.779], [10.2, -6.152, 11.822], [2.047, -6.11, 11.833], [12.347, -3.969, 12.082], [4.524, -3.775, 12.04], [12.461, -0.52, 11.932], [4.494, -0.452, 12.032], [16.406, -4.306, 12.084], [7.859, -4.393, 12.057], [16.376, -7.575, 12.032], [7.926, -7.807, 12.026], [10.477, -2.054, 11.76], [2.312, -2.048, 11.748], [14.377, -2.057, 11.747], [6.343, -2.082, 11.771], [8.414, -2.048, 10.331], [0.167, -2.001, 10.383], [10.275, -4.338, 10.191], [2.133, -4.242, 10.229], [10.293, -7.968, 10.2], [2.135, -8.01, 10.241], [12.56, -6.168, 10.17], [4.297, -6.148, 10.195], [8.256, -0.005, 10.017], [0.09, 0.033, 10.044], [8.246, -4.085, 10.002], [0.104, -4.034, 10.009], [12.356, -8.232, 9.988], [4.192, -8.237, 9.994], [12.324, -4.107, 9.99], [4.194, -4.064, 9.989], [12.108, -2.096, 9.632], [3.879, -2.057, 9.646], [14.412, -3.919, 9.865], [6.213, -3.898, 9.641], [14.436, -0.177, 9.782], [6.215, -0.197, 9.657], [16.317, -6.089, 9.63], [8.078, -6.133, 9.647], [10.238, -6.141, 8.07], [2.035, -6.141, 8.07], [14.284, -6.141, 8.014], [6.082, -6.141, 8.014], [8.586, -3.769, 7.916], [0.383, -3.769, 7.916], [8.586, -0.325, 7.916], [0.383, -0.325, 7.916], [12.092, -4.418, 7.914], [3.889, -4.418, 7.914], [12.092, -7.863, 7.914], [3.889, -7.863, 7.914], [14.596, -2.047, 7.815], [6.393, -2.047, 7.815], [10.456, -2.051, 7.576], [2.253, -2.051, 7.576], [12.546, -2.051, 6.148], [4.343, -2.051, 6.148], [14.458, -4.208, 6.286], [6.255, -4.208, 6.286], [14.457, -8.082, 6.282], [6.254, -8.082, 6.282], [8.42, -6.143, 6.198], [0.217, -6.143, 6.198], [12.399, -8.124, 5.964], [4.196, -8.124, 5.964], [8.329, -0.016, 5.985], [0.126, -0.016, 5.985], [8.323, -4.082, 5.985], [0.12, -4.082, 5.985], [12.395, -4.167, 5.963], [4.192, -4.167, 5.963], [16.303, -2.052, 5.69], [8.1, -2.052, 5.69], [10.363, -3.95, 5.731], [2.16, -3.95, 5.731], [10.367, -0.163, 5.724], [2.164, -0.163, 5.724], [12.426, -6.146, 5.5], [4.224, -6.146, 5.5], [9.683, -14.044, 14.618], [9.716, -8.58, 14.554], [12.013, -7.064, 14.541], [9.685, -11.361, 14.551], [12.078, -9.729, 14.528], [14.343, -8.258, 14.575], [16.581, -6.909, 14.39], [12.084, -12.454, 14.244], [14.397, -10.981, 14.597], [16.661, -9.548, 14.521], [19.055, -7.772, 14.57], [21.286, -6.33, 14.535], [14.373, -13.687, 14.604], [16.615, -12.327, 14.191], [19.095, -10.486, 14.621], [21.349, -8.975, 14.318], [7.378, -7.446, 14.39], [19.064, -13.198, 14.584], [21.28, -11.862, 14.259], [7.453, -10.079, 14.566], [7.444, -12.747, 14.31], [8.069, -14.273, 16.665], [8.126, -8.771, 16.728], [10.462, -7.204, 16.722], [8.095, -11.54, 16.684], [10.47, -9.944, 16.697], [12.805, -8.399, 16.736], [15.157, -6.835, 16.708], [10.508, -12.643, 16.699], [12.792, -11.148, 16.676], [15.156, -9.57, 16.732], [17.481, -8.062, 16.676], [19.82, -6.419, 16.735], [12.787, -13.861, 16.683], [15.174, -12.294, 16.718], [17.456, -10.82, 16.666], [19.874, -9.134, 16.717], [22.196, -7.613, 16.622], [17.442, -13.531, 16.629], [19.879, -11.857, 16.717], [22.166, -10.339, 16.594], [22.209, -13.026, 16.565], [6.554, -6.229, 18.86], [6.554, -8.958, 18.86], [8.898, -7.398, 18.86], [6.554, -11.687, 18.86], [8.898, -10.128, 18.86], [11.242, -8.568, 18.86], [13.585, -7.008, 18.86], [8.898, -12.857, 18.86], [11.242, -11.297, 18.86], [13.585, -9.738, 18.86], [15.929, -8.178, 18.86], [18.273, -6.618, 18.86], [11.242, -14.026, 18.86], [13.585, -12.467, 18.86], [15.929, -10.907, 18.86], [18.273, -9.348, 18.86], [20.616, -7.788, 18.86], [15.929, -13.636, 18.86], [18.273, -12.077, 18.86], [20.616, -10.517, 18.86], [20.616, -13.246, 18.86], [9.679, -14.156, 21.074], [9.679, -8.698, 21.074], [12.023, -7.138, 21.074], [9.679, -11.427, 21.074], [12.023, -9.868, 21.074], [14.367, -8.308, 21.074], [16.71, -6.748, 21.074], [12.023, -12.597, 21.074], [14.367, -11.037, 21.074], [16.71, -9.478, 21.074], [19.054, -7.918, 21.074], [21.398, -6.359, 21.074], [14.367, -13.766, 21.074], [16.71, -12.207, 21.074], [19.054, -10.647, 21.074], [21.398, -9.088, 21.074], [7.336, -7.528, 21.074], [19.054, -13.376, 21.074], [21.398, -11.817, 21.074], [7.336, -10.257, 21.074], [7.336, -12.986, 21.074]]}, "run_times": ["search of a film's placings with PET-MAD (164 atoms): 221 s on 16 vCPUs (AMD EPYC).", "r²SCAN+rVV10 relaxation of a slab, 5 runs (80 to 164 atoms): 51 to 1,880 s each on 16 vCPUs (AMD EPYC, Intel Xeon).", "r²SCAN+rVV10 levels of a slab (164 atoms): 211 s on 16 vCPUs (AMD EPYC)."]}